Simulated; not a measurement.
{"material": "AlN with Zn on 8.33% of the cation sites and Ti on 8.33% of the cation sites, as a (0001) film at -2% biaxial strain", "series": ["AlN with 4 X on cation sites and 4 Ti on cation sites, in a cell of 48 formula units, as a film at -2% strain: the element X changes", "AlN with 4 Zn on cation sites and 4 Ti on cation sites, in a cell of 48 formula units, as a film: the strain changes", "AlN with 4 Zn on cation sites and 4 X on cation sites, in a cell of 48 formula units, as a film at -2% strain: the element X changes", "AlN with n Zn on cation sites and n Ti on cation sites, in a cell of 48 formula units, as a film at -2% strain: the number n changes"], "method": "Plane-wave PAW DFT in our DFT code, with static nuclei, in a neutral periodic cell of 48 formula units, Al40Zn4Ti4N48. Structures were searched with the learned potential PET-MAD, which also proposed the steps, and relaxed on r²SCAN+rVV10's forces at the k-point (¼, ¼, ¼). Values in r²SCAN, PBEsol and LDA are each relaxed again in that functional, on its own lattice, and HSE06's are single points on the r²SCAN+rVV10 structures. Energies, gaps and charges are taken on four k-points that include Γ, after a search for lower electronic states, which also tries spin in the main method, and in the others if the gap is narrow. A gap is between the last filled and the first empty level there, a defect's included. The smooth cutoff is centred at 570 eV, or 510 eV in HSE06. The film is a bulk cell with no surfaces, whose plane is held at this strain from the same composition's stress-free wurtzite phase (positive is tensile). Its height is free. The cations are in one fixed quasi-random arrangement. Coordinations are Hoppe's effective ones, with their weighted bond lengths. The dopants' and vacancies' sites aren't searched again in the reversed state, so it can differ in energy. Uniform reversal is a climbing elastic band on which the columns of atoms along c are held in step. The atoms are otherwise free. A barrier is its top over the starting state. That top wasn't tested for a second unstable direction, so a lower way may lie beside it. The polarisation is half the charge that a reversal moves along c, by Berry phases. Those phases, and the images' and the reversed state's energies, are at (¼, ¼, ¼). The steepest slope is the field along c at which the band's own path would run downhill throughout. Nothing is relaxed in a field, so it only estimates the intrinsic coercive field. Real films switch by nuclei and moving walls, at lower fields. The free path holds no atoms, and its barrier depends on the cell's size. It was searched with PET-MAD, on which its way between the saddles rests. The other methods have only the saddle that is highest in the main one.", "known_errors": ["The checks against measurements give mean differences, for r²SCAN+rVV10 unless another method is named. Our marks were set beforehand. A value's is in brackets, and changes between compositions or stresses have to be within 50% of their size, with 80% going the right way.", "The polarisation, against the remanent one of AlScN, AlBN, AlYN, AlGdN, GaScN and ZnMgO films: 7% off on 15 values (mark 10%); the changes are 37% off; 6 of 6 go the right way. This met our marks.", "The steepest slope of a uniform reversal's energy against its polarisation, in stress-free cells, against alloy films' coercive fields: 4.0 times as large on 9 values (mark 50%). This missed our marks. In clamped AlScN it's 6 times. Films switch by nuclei and moving walls.", "That slope's relative changes, against those of coercive fields: the changes are 39% off; 12 of 14 go the right way. This met our marks.", "Barriers have no measured values. Other dopants weren't checked, nor the effects of vacancies.", "VASP's r²SCAN+rVV10 differs by 1% on 6 barriers (of 228 meV per formula unit on average).", "In undoped crystals, on 24 barriers (of 409 meV per formula unit on average), the differences from the RPA are 3% for r²SCAN+rVV10, 4% for r²SCAN, 8% for PBEsol, 4% for LDA and 2% for HSE06.", "The free path is searched twice, the second time harder, and the lower sound one is kept. ", "Our DFT code warns that the Berry phases' mesh is coarse, but 2×2×4 k-points changed 7 polarisations by 0.2% at most.", "Another quasi-random arrangement of the dopants changed 12 uniform barriers by 4% on average, and 19 meV per formula unit at most."], "starting_state": {"r²SCAN+rVV10": {"a_A": 3.075, "c_A": 5.055, "c_over_a": 1.644, "mean_u": 0.3771, "least_and_most_buckling_of_a_column_A": [0.51, 0.68], "volume_per_cation_site_A3": 20.69, "by_element": {"Al": {"coordination": 4.0, "bond_A": 1.871, "bader_charge_e": 2.5}, "Zn": {"coordination": 4.0, "bond_A": 2.003, "bader_charge_e": 1.1}, "Ti": {"coordination": 4.0, "bond_A": 1.907, "bader_charge_e": 2.04}, "N": {"coordination": 3.9, "bond_A": 1.882, "bader_charge_e": -2.35}}, "mean_stress_in_the_plane_GPa": -9.4}, "gap_eV": {"r²SCAN+rVV10": 2.07, "HSE06": 3.02}}, "uniform_reversal": {"by the layered hexagonal structure": {"motion": "Each buckled layer flattens, and buckles the other way.", "barrier_meV_per_formula_unit": {"r²SCAN+rVV10": 511.2, "r²SCAN": 513.4, "PBEsol": 470.7, "LDA": 483.5, "HSE06": 507.2}, "polarisation_uC_per_cm2": {"r²SCAN+rVV10": 140.8, "r²SCAN": 140.4, "PBEsol": 140.0, "LDA": 142.4}, "steepest_slope_as_a_field_there_and_back_MV_per_cm": {"r²SCAN+rVV10": [40.6, 40.4], "r²SCAN": [40.7, 40.4], "PBEsol": [37.4, 37.1], "LDA": [38.8, 38.6]}, "reversed_state's_energy_meV_per_formula_unit": {"r²SCAN+rVV10": 4.4, "r²SCAN": 4.3, "PBEsol": 3.8, "LDA": 3.8}, "r²SCAN+rVV10": {"anions'_mean_travel_against_the_cations_A": 1.241, "effective_charge_of_an_anion_over_that_travel_e": -2.93, "images": {"charge_switched_uC_per_cm2": [0.0, 7.8, 21.8, 43.9, 73.6, 106.5, 140.5, 175.3, 208.9, 239.4, 261.7, 274.5, 281.6], "energy_meV_per_formula_unit": [0.0, 23.7, 91.9, 205.9, 351.4, 468.0, 511.3, 466.4, 346.1, 196.9, 84.2, 24.0, 4.4], "largest_force_left_eV_per_A": 0.05}}, "top": {"r²SCAN+rVV10": {"a_A": 3.075, "c_A": 4.583, "c_over_a": 1.491, "mean_u": 0.4994, "least_and_most_buckling_of_a_column_A": [0.0, 0.01], "volume_per_cation_site_A3": 18.76, "by_element": {"Al": {"coordination": 3.3, "bond_A": 1.783, "bader_charge_e": 2.52}, "Zn": {"coordination": 3.1, "bond_A": 1.865, "bader_charge_e": 1.11}, "Ti": {"coordination": 3.6, "bond_A": 1.852, "bader_charge_e": 2.04}, "N": {"coordination": 3.3, "bond_A": 1.795, "bader_charge_e": -2.37}}, "mean_stress_in_the_plane_GPa": -45.6}, "gap_eV": {"r²SCAN+rVV10": 1.51, "HSE06": 2.41}}}}, "lowest_free_path_found": {"search": "PET-MAD relaxed 10 paths, towards 1 reversed state. The one that was kept, by its r²SCAN+rVV10 top, began as the route by the layered hexagonal structure, taken by single columns. It has 23 high summits in PET-MAD, of which r²SCAN+rVV10 refined 1.", "barrier_meV_per_formula_unit": {"r²SCAN+rVV10": 89.7, "r²SCAN": 84.9, "PBEsol": 88.5, "LDA": 92.8, "HSE06": 85.3}, "r²SCAN+rVV10": {"barrier_eV_per_cell": 4.31, "barrier_over_the_lowest_uniform_one": 0.18, "columns_at_the_top": {"under a fifth of the way": 7, "on their way": 1, "over four fifths of the way": 16}}, "top": {"r²SCAN+rVV10": {"a_A": 3.075, "c_A": 5.171, "c_over_a": 1.682, "mean_u": 0.5451, "least_and_most_buckling_of_a_column_A": [-0.72, 0.72], "volume_per_cation_site_A3": 21.17, "by_element": {"Al": {"coordination": 3.9, "bond_A": 1.863, "bader_charge_e": 2.5}, "Zn": {"coordination": 3.8, "bond_A": 1.996, "bader_charge_e": 1.09}, "Ti": {"coordination": 4.0, "bond_A": 1.906, "bader_charge_e": 2.04}, "N": {"coordination": 3.9, "bond_A": 1.875, "bader_charge_e": -2.35}}, "mean_stress_in_the_plane_GPa": -9.8}, "gap_eV": {"r²SCAN+rVV10": 1.81, "HSE06": 2.71}}}, "changes": {"from": "AlN with Zn on 8.33% of the cation sites and Ti on 8.33% of the cation sites, as a (0001) film at 0% biaxial strain", "the barrier to uniform reversal by the layered hexagonal structure, in meV per formula unit": {"r²SCAN+rVV10": 155.7, "r²SCAN": 151.9, "PBEsol": 152.2, "LDA": 159.6, "HSE06": 153.2, "methods_agree_on_the_sign": "yes"}, "the barrier on the lowest free path found, in meV per formula unit": {"r²SCAN+rVV10": 7.9, "r²SCAN": 6.7, "PBEsol": 9.3, "LDA": 10.1, "HSE06": 7.3, "methods_agree_on_the_sign": "yes"}, "the polarisation that reverses by the layered hexagonal structure, in μC/cm²": {"r²SCAN+rVV10": 10.2, "r²SCAN": 10.0, "PBEsol": 10.5, "LDA": 10.9, "methods_agree_on_the_sign": "yes"}}, "r²SCAN+rVV10_structure_at_the_top_by_the_layered_hexagonal_structure": {"cell_A": [[9.224, 0.0, 0.0], [0.0, 10.651, 0.0], [0.0, 0.0, 9.166]], "fractional_positions": {"Al": "0.0046 0.9998 0.9735; 0.1684 0.2464 0.9720; 0.0006 0.1648 0.2193; 0.1677 0.4140 0.2071; 0.9949 0.9998 0.4654; 0.1627 0.2497 0.4664; 0.0004 0.1648 0.7195; 0.1631 0.4114 0.7307; 0.0007 0.5011 0.9643; 0.1685 0.7535 0.9490; 0.0023 0.6690 0.2180; 0.1682 0.9199 0.2334; 0.9984 0.5010 0.4747; 0.1651 0.7505 0.4888; 0.9990 0.6661 0.7209; 0.1663 0.9228 0.7061; 0.3312 0.0012 0.9713; 0.4957 0.2500 0.9590; 0.3339 0.1664 0.2340; 0.4966 0.4105 0.2134; 0.5050 0.2482 0.4783; 0.3310 0.1638 0.7047; 0.3348 0.5003 0.9524; 0.4984 0.7498 0.9470; 0.4991 0.9235 0.2196; 0.5021 0.7517 0.4923; 0.5007 0.9236 0.7196; 0.8355 0.2507 0.9590; 0.6634 0.1641 0.2036; 0.6696 0.0006 0.4672; 0.8312 0.2478 0.4797; 0.6678 0.1621 0.7333; 0.8365 0.4150 0.7200; 0.6645 0.4986 0.9497; 0.8349 0.7486 0.9618; 0.8327 0.9200 0.2047; 0.6674 0.4992 0.4899; 0.8340 0.7526 0.4779; 0.6707 0.6692 0.7202; 0.8334 0.9192 0.7339", "Zn": "0.3359 0.0002 0.4680; 0.5019 0.4114 0.7252; 0.3329 0.6696 0.7224; 0.6637 0.9990 0.9704", "Ti": "0.3305 0.6671 0.2171; 0.3344 0.4983 0.4887; 0.8334 0.4142 0.2195; 0.6664 0.6686 0.2194", "N": "0.0003 0.0003 0.2188; 0.1652 0.2497 0.2212; 0.9972 0.1668 0.4672; 0.1610 0.4162 0.4682; 0.9985 0.0012 0.7197; 0.1645 0.2483 0.7168; 0.9999 0.1673 0.9711; 0.1672 0.4158 0.9688; 0.0052 0.5025 0.2175; 0.1634 0.7539 0.2220; 0.9987 0.6657 0.4698; 0.1587 0.9146 0.4687; 0.0003 0.4994 0.7213; 0.1588 0.7555 0.7156; 0.0032 0.6663 0.9685; 0.1662 0.9155 0.9707; 0.3312 0.0027 0.2047; 0.4998 0.2466 0.2201; 0.3324 0.1764 0.4700; 0.5057 0.4159 0.4524; 0.3320 0.0001 0.7346; 0.5006 0.2399 0.7171; 0.3325 0.1683 0.9685; 0.4991 0.4181 0.9843; 0.3313 0.4953 0.2253; 0.5005 0.7559 0.2203; 0.3346 0.6705 0.4545; 0.5072 0.9125 0.4664; 0.3261 0.4960 0.7129; 0.5085 0.7542 0.7189; 0.3326 0.6653 0.9832; 0.4924 0.9110 0.9721; 0.6684 0.0007 0.2331; 0.8327 0.2456 0.2159; 0.6692 0.1675 0.4687; 0.8334 0.4158 0.4647; 0.6700 0.9993 0.7036; 0.8342 0.2505 0.7228; 0.6670 0.1754 0.9674; 0.8334 0.4186 0.9746; 0.6619 0.4971 0.2202; 0.8375 0.7522 0.2162; 0.6680 0.6649 0.4656; 0.8342 0.9144 0.4672; 0.6753 0.5037 0.7195; 0.8348 0.7510 0.7233; 0.6658 0.6651 0.9736; 0.8412 0.9132 0.9708"}}, "run_times": ["one route's r²SCAN+rVV10 relaxations and elastic bands in our DFT code, with starts and steps from PET-MAD (96 atoms): 498 s on 8 vCPUs (AMD EPYC 9755).", "a search for paths with PET-MAD, and its r²SCAN+rVV10 saddles in our DFT code, 2 runs (96 atoms): 2,760 to 5,564 s each on 16 vCPUs (AMD EPYC 9755, Intel Xeon 6975P-C).", "r²SCAN+rVV10 single points in our DFT code, with a search for lower electronic states and Bader charges (96 atoms): 372 s on 8 vCPUs (AMD EPYC 9755).", "the phases, bands and saddle relaxed again in r²SCAN, in our DFT code, with steps from PET-MAD (96 atoms): 376 s on 8 vCPUs (AMD EPYC 9755).", "r²SCAN single points in our DFT code, with a search for lower electronic states (96 atoms): 176 s on 8 vCPUs (AMD EPYC 9755).", "the phases, bands and saddle relaxed again in PBEsol, in our DFT code, with steps from PET-MAD (96 atoms): 304 s on 8 vCPUs (AMD EPYC 9755).", "PBEsol single points in our DFT code, with a search for lower electronic states (96 atoms): 46 s on 8 vCPUs (AMD EPYC 9755).", "the phases, bands and saddle relaxed again in LDA, in our DFT code, with steps from PET-MAD (96 atoms): 374 s on 8 vCPUs (AMD EPYC 9755).", "LDA single points in our DFT code, with a search for lower electronic states (96 atoms): 52 s on 8 vCPUs (AMD EPYC 9755).", "HSE06 single points in our DFT code, with a search for lower electronic states (96 atoms): 26 s on one H100.", "r²SCAN+rVV10 single points in our DFT code, with a search for lower electronic states and Berry phases (96 atoms): 339 s on 8 vCPUs (AMD EPYC 9755).", "r²SCAN single points in our DFT code, with a search for lower electronic states and Berry phases (96 atoms): 329 s on 8 vCPUs (AMD EPYC 9755).", "PBEsol single points in our DFT code, with a search for lower electronic states and Berry phases (96 atoms): 91 s on 8 vCPUs (AMD EPYC 9755).", "LDA single points in our DFT code, with a search for lower electronic states and Berry phases (96 atoms): 77 s on 8 vCPUs (AMD EPYC 9755)."]}